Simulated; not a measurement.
{"subject": "In₂O₃ with Al on 6.25% of the In sites (1.9×10²¹ cm⁻³)", "series": ["Dopants on 6.25% of the In sites of In₂O₃ (1.9×10²¹ cm⁻³)", "Al on In in In₂O₃"], "host": {"name": "In₂O₃", "space_group": "Ia-3", "conventional_vectors_ang": {"a": [0.0, 0.0, -10.157], "b": [0.0, 10.157, 0.0], "c": [10.157, 0.0, 0.0]}, "about": "Its lattice was relaxed beforehand in our DFT code, with r²SCAN.", "conduction_edge_at": "Γ", "valence_edge_at": "0.19 of the way from Γ to H"}, "cell": {"about": "One neutral dopant in a periodic cell with the undoped lattice, so the dopants form an ordered array, all of them substitutional, with no pairs, clusters or compensating defects. It doesn't show whether so much can be dissolved, or how much of it would be active in a real sample. In particular, one neutral dopant can't form a negative DX centre by taking another's electron.", "formula": "In15O24Al", "nearest_dopants_apart_ang": 8.8, "vectors_ang": [[-5.078, 5.078, 5.078], [5.078, -5.078, 5.078], [5.078, 5.078, -5.078]]}, "structure": {"method": "r²SCAN in VASP 6.6.1 (our patched build), on a k-mesh of 3×3×3, through Γ, with our own optimiser. PBEsol first relaxed 12 starts with no symmetry in a cell of 80 atoms: the dopant on each of the 2 distinct sites, and on the best one or two, with its neighbours moved out or in, with a bond broken in either of two ways, and shaken. r²SCAN then relaxed the lowest few there, each with the symmetry that it nearly had, and the best once more with no symmetry and a bond stretched. The lowest, and up to three others that might be lower at this concentration, were then relaxed in this cell. A form with less symmetry is taken only if it's lower by about 0.03 eV. In r²SCAN, a dopant whose valence differs from the replaced atom's began with a moment, and unless one is given lost it, or was lower without it. A hybrid's own relaxation, which wasn't run, might trap a carrier that this leaves free.", "site": "In 8b, beside 6 O", "point_group": "-3", "keeps_the_site's_symmetry": true, "dopant's_move_ang": 0.0, "bonds_ang": ["O 1.988", "O 1.988", "O 1.988", "O 1.988", "O 1.988", "O 1.988"], "the_replaced_atom's_bonds_ang": ["O 2.183", "O 2.183", "O 2.183", "O 2.183", "O 2.183", "O 2.183"], "atoms_near_the_dopant_ang": ["Al 0.000 0.000 0.000", "O 0.819 -1.294 -1.266", "O -0.819 1.294 1.266", "O -1.266 0.819 -1.294", "O 1.266 -0.819 1.294", "O -1.294 -1.266 0.819", "O 1.294 1.266 -0.819", "In 2.149 0.041 -2.494", "In -2.149 -0.041 2.494", "In -2.494 2.149 0.041", "In 2.494 -2.149 -0.041", "In 0.041 -2.494 2.149", "In -0.041 2.494 -2.149", "In 2.855 -0.001 2.506", "In -2.855 0.001 -2.506", "In 2.506 2.855 -0.001", "In -2.506 -2.855 0.001", "In -0.001 2.506 2.855", "In 0.001 -2.506 -2.855", "O -0.961 -3.687 -1.359", "O 0.961 3.687 1.359", "O -1.359 -0.961 -3.687", "O 1.359 0.961 3.687", "O -3.687 -1.359 -0.961", "O 3.687 1.359 0.961", "O 0.964 1.441 -3.705", "O -0.964 -1.441 3.705", "O -3.705 0.964 1.441", "O 3.705 -0.964 -1.441", "O -1.441 3.705 -0.964", "O 1.441 -3.705 0.964"], "other_forms": [{"energy_over_it_eV": 0.21, "site": "In 24d, beside 6 O", "point_group": "2", "keeps_the_site's_symmetry": true, "dopant's_move_ang": 0.01, "bonds_ang": ["O 1.942", "O 1.942", "O 2.005", "O 2.005", "O 2.083", "O 2.083"]}], "notes": ["Another site or form lies close, and the other methods might prefer it."]}, "lattice_strain": {"method": "r²SCAN in VASP 6.6.1 (our patched build): the doped cell's stress, less the undoped cell's and corrected for the plane waves' cutoff and the forces left on its atoms, over the host's stiffness. This is the strain that would free the cell, to first order, averaged over the dopant's orientations. It includes the free carriers' own effect. The bands below are at the undoped lattice, and the gap's further change is the undoped host's under this strain, in r²SCAN.", "known_error": "Against measured lattices, for 17 dopants in Si, Ge, diamond, GaAs, GaSb and two oxides, the median error in the strain over the dopants' density was 0.25 Å³, or 9%, with every sign right, which passed our check. In those oxides, Nb's in SrTiO₃ was 1% too large, and Sn's in In₂O₃ 37% too small. It has no layered host.", "mean_linear_strain_percent": -0.76, "linear_strain_over_the_dopants'_density_ang3": -3.98, "gap's_further_change_eV": 0.129}, "bands": {"method": "Each method is a self-consistent run in VASP 6.6.1 (our patched build) on the structure above, with a Gaussian smearing of 0.08 eV and no spin–orbit coupling. Our own script unfolds its orbitals by projecting them on the host's Bloch states. A doped cell's band edge is where most of the weight of the host's edge state has gone, so the dopant's own states may lie in the gap beyond it. Where the dopant splits degenerate states, an edge or valley is the mean of those that fold onto one k-point of the cell. Changes are from the same cell with no dopant, and an edge's own shift is against the mean potential at the cores of the host's atoms beyond the dopant's neighbours. A share on an atom is that of the weight within all the atoms' spheres. Carriers count as free where over half of their orbital (or 35%, if that gives a whole number of them) lies on the host's few states nearest the edge, or nearly all on its nearest dozen, and the edge itself holds some. Two filled orbitals that share one such state evenly count as one. The plane waves reach 430 eV, with the PAW files Al_GW, In_d_GW and O_GW.", "known_error": "For 11 isovalent dopants in tetrahedral hosts and In₂O₃, HSE06's change of gap, with the lattice free, always had the measured sign, and a median error of 0.02 eV, or 18% (15 to 34% in the meta-GGAs). It missed our check on the differences between one host's dopants. In our tests on F in ZnO and Al in Si, a cutoff of 620 eV with finer grids moved the meta-GGAs' change of gap, Fermi level and mass by at most 1%. For Al in 54 atoms of Si, a finer k-mesh moved HSE06's by 3%, 1% and under 1%. The array's shape matters. For 147 dopants in two shapes of cell, scaled to one concentration, r²SCAN's change of gap differed by a median of 0.012 eV (28% of it), and for one in ten by over 0.04 eV, or more than its own size. ", "HSE06, a screened hybrid": {"k_mesh": "2×2×2, shifted off Γ", "spin": "It was run without spin.", "outcome": "It gives no free carriers.", "undoped_gap_eV": 2.587, "gap_change_eV": 0.003, "conduction_edge": {"shift_eV": 0.053, "weight_kept_percent": 100, "on_the_dopant_percent": 1.7}, "valence_edge": {"shift_eV": 0.05, "weight_kept_percent": 88, "on_the_dopant_percent": 0.1, "split_between": [{"shift_eV": -0.057, "weight_percent": 9}, {"shift_eV": 0.083, "weight_percent": 74}]}, "gap_between_the_cell's_filled_and_empty_bands_at_the_k_points_run_eV": 2.541, "conduction_band_at_the_level_that_one_electron_for_each_dopant_would_reach": {"slope_over_the_undoped_band's": 0.97, "with_only_the_seven_nearest_put_down_to_the_array": 0.97, "with_the_array's_own_slowing": 0.96, "weight_kept_percent": 97, "on_the_dopant_percent": 0.9, "mostly_in_its_shell": "s", "on_the_replaced_atom_when_undoped_percent": 3.4}}, "r²SCAN, a meta-GGA": {"k_mesh": "5×5×5, through Γ", "spin": "It was run without spin.", "outcome": "It gives no free carriers.", "undoped_gap_eV": 1.647, "gap_change_eV": 0.014, "conduction_edge": {"shift_eV": 0.056, "weight_kept_percent": 100, "on_the_dopant_percent": 1.5}, "valence_edge": {"shift_eV": 0.042, "weight_kept_percent": 88, "on_the_dopant_percent": 0.1, "split_between": [{"shift_eV": -0.06, "weight_percent": 9}, {"shift_eV": 0.075, "weight_percent": 73}]}, "gap_between_the_cell's_filled_and_empty_bands_at_the_k_points_run_eV": 1.597, "conduction_band_at_the_level_that_one_electron_for_each_dopant_would_reach": {"slope_over_the_undoped_band's": 0.97, "with_only_the_seven_nearest_put_down_to_the_array": 0.97, "with_the_array's_own_slowing": 0.96, "weight_kept_percent": 97, "on_the_dopant_percent": 0.8, "mostly_in_its_shell": "s", "on_the_replaced_atom_when_undoped_percent": 3.5}, "notes": ["The cell's own gap is narrower than that between these edges, since other states lie between them."]}, "TASK, a meta-GGA made for band gaps": {"k_mesh": "5×5×5, through Γ", "spin": "It was run without spin.", "outcome": "It gives no free carriers.", "undoped_gap_eV": 2.665, "gap_change_eV": 0.014, "conduction_edge": {"shift_eV": 0.061, "weight_kept_percent": 100, "on_the_dopant_percent": 1.2}, "valence_edge": {"shift_eV": 0.047, "weight_kept_percent": 89, "on_the_dopant_percent": 0.1, "split_between": [{"shift_eV": -0.27, "weight_percent": 7}, {"shift_eV": -0.056, "weight_percent": 9}, {"shift_eV": 0.083, "weight_percent": 73}]}, "gap_between_the_cell's_filled_and_empty_bands_at_the_k_points_run_eV": 2.617, "conduction_band_at_the_level_that_one_electron_for_each_dopant_would_reach": {"slope_over_the_undoped_band's": 0.97, "with_only_the_seven_nearest_put_down_to_the_array": 0.97, "with_the_array's_own_slowing": 0.96, "weight_kept_percent": 97, "on_the_dopant_percent": 0.6, "mostly_in_its_shell": "s", "on_the_replaced_atom_when_undoped_percent": 3.4}, "notes": ["The cell's own gap is narrower than that between these edges, since other states lie between them."]}, "LAK, a meta-GGA made for gaps and bonding": {"k_mesh": "5×5×5, through Γ", "spin": "It was run without spin.", "outcome": "It gives no free carriers.", "undoped_gap_eV": 1.915, "gap_change_eV": -0.005, "conduction_edge": {"shift_eV": 0.044, "weight_kept_percent": 100, "on_the_dopant_percent": 1.6}, "valence_edge": {"shift_eV": 0.048, "weight_kept_percent": 88, "on_the_dopant_percent": 0.1, "split_between": [{"shift_eV": -0.254, "weight_percent": 7}, {"shift_eV": -0.046, "weight_percent": 10}, {"shift_eV": 0.084, "weight_percent": 71}]}, "gap_between_the_cell's_filled_and_empty_bands_at_the_k_points_run_eV": 1.84, "conduction_band_at_the_level_that_one_electron_for_each_dopant_would_reach": {"slope_over_the_undoped_band's": 0.97, "with_only_the_seven_nearest_put_down_to_the_array": 0.97, "with_the_array's_own_slowing": 0.96, "weight_kept_percent": 97, "on_the_dopant_percent": 0.8, "mostly_in_its_shell": "s", "on_the_replaced_atom_when_undoped_percent": 3.5}, "notes": ["The cell's own gap is narrower than that between these edges, since other states lie between them."]}, "agreement": "The methods agree on the number of free carriers. At the undoped lattice the gap changes by no more than 0.01 eV in HSE06 and LAK, and widens in r²SCAN and TASK."}, "run_times": ["PBEsol relaxation of a doped cell in VASP, 12 runs (80 atoms): 305 to 844 s each on 8 vCPUs (AMD EPYC, Intel Xeon).", "r²SCAN relaxation of a doped cell in VASP, 5 runs (80 atoms): 933 to 4,212 s each on 32 vCPUs (AMD EPYC, Intel Xeon).", "r²SCAN relaxation of a doped cell in VASP, 2 runs (40 atoms): 688 to 1,714 s each on 16 vCPUs (AMD EPYC).", "r²SCAN stress of the doped cell in VASP (40 atoms): 1,582 s on 16 vCPUs (AMD EPYC).", "r²SCAN stress of the undoped cell in VASP (40 atoms): 1,062 s on 16 vCPUs (AMD EPYC).", "r²SCAN bands of the doped cell in VASP (40 atoms): 2,277 s on 16 vCPUs (Intel Xeon).", "r²SCAN bands of the undoped cell in VASP (40 atoms): 1,130 s on 16 vCPUs (AMD EPYC).", "TASK bands of the doped cell in VASP (40 atoms): 3,811 s on 16 vCPUs (AMD EPYC).", "TASK bands of the undoped cell in VASP (40 atoms): 788 s on 16 vCPUs (AMD EPYC).", "LAK bands of the doped cell in VASP (40 atoms): 1,079 s on 16 vCPUs (AMD EPYC).", "LAK bands of the undoped cell in VASP (40 atoms): 787 s on 16 vCPUs (AMD EPYC).", "HSE06 bands of the doped cell in VASP (40 atoms): 1,152 s on 32 vCPUs (AMD EPYC).", "HSE06 bands of the undoped cell in VASP (40 atoms): 1,181 s on 32 vCPUs (AMD EPYC)."]}